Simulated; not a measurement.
{"formula": "Cs2Ba3Cu2Sb2S10", "space_group": "C2/m", "property": "point defect", "of": {"defect": "Sb vacancy"}, "method": {"name": "r²SCAN+rVV10 supercell at one k-point, searched from several starting structures in PBEsol, corrected for its size, and set against HSE06's band edges", "program": "VASP 6.6.1, with our DFT code for the band edges and the permittivity, and pydefect 0.10.1 for the correction"}, "notes": ["Charges from +1 to −5 were calculated, in a supercell of 57 atoms whose images lie 9.9 Å apart. There, at one mean-value k-point, away from Γ, VASP relaxed 47 defect structures with PBEsol, and then, with r²SCAN+rVV10, the best at each charge that the defect held. A relaxation stops, often at its first step in the second functional, once it is predicted to gain under 4 meV more in the first or 8 meV in the second, and that gain is counted. One that runs out of steps may have up to 50 meV left. The size correction (after Kumagai and Oba) uses a static permittivity of 10.0 to 14.6 by axis.", "Only the nearest neighbours are listed, so longer bonds may be left out.", "The remaining notes are on the crystal's structure and ground state.", "r²SCAN+rVV10 puts Cu's and Ag's filled d levels too high, so such a compound's gap is typically 0.6 to 1.1 eV too narrow, and can close."], "caution": "Some of these results are doubtful; see the notes after them.", "structure": {"cell": {"a": 16.109, "b": 7.41, "c": 9.362, "beta": 116.67}, "sites": [["Cs", "4i", 0.2888, 0, 0.0665], ["Ba", "2a", 0, 0, 0], ["Ba", "4i", 0.1655, 0, 0.5117], ["Cu", "4h", 0, 0.2923, 0.5], ["Sb", "4i", 0.4336, 0, 0.7772], ["S", "4i", 0.3844, 0, 0.4906], ["S", "8j", 0.063, 0.1448, 0.7359], ["S", "8j", 0.1677, 0.2554, 0.2267]], "relaxed_in": "r²SCAN+rVV10", "starting_structure": "a calculated one from the Open Quantum Materials Database"}, "values": {"stable_charges": null, "transition_levels": null, "formation_energy_with_fermi_level_at_valence_band_top_eV": null, "formation_energy_with_fermi_level_in_mid_gap_eV": null}, "ground_state": {"method": "r²SCAN+rVV10", "program": "our DFT code", "energy_above_hull_meV_per_atom": 0, "magnetic_order": "none"}, "notes_on_the_results": {"notes": ["The band edges are HSE06's, by our DFT code, 2.4 eV apart. Aligned by the mean electrostatic potential, HSE06's valence-band top lies 0.61 eV below r²SCAN+rVV10's, and its conduction-band bottom 0.24 eV above r²SCAN+rVV10's, whose gap is 1.57 eV with the supercell's settings. These values leave out spin–orbit coupling, which hardly changes the ground state's gap. Unless it is said below, a deep level stays put while those edges move, so its depth changes by that edge's shift.", "The defect's levels aren't settled, since at a charge of −3 the whole cell rearranged. Started from the same rearrangement, the perfect supercell gains nothing that matters in PBEsol, so the rearrangement is the defect's own, and reaches too far for this cell.", "The study goes on without counting those runs of the defect, so none of the numbers below is settled. As the Fermi level rises through the gap, the defect's charge goes from +1 to −1, then −3, then −5. (+1/−1) lies 1.28 eV above the valence-band top and 1.13 eV below the conduction-band bottom. It takes more than one electron at once (negative U), and there the charge 0 lies 0.22 eV higher. (−1/−3) lies 1.61 eV above the valence-band top and 0.80 eV below the conduction-band bottom. It takes more than one electron at once (negative U), and there the charge −2 lies 0.18 eV higher. (−3/−5) lies 1.91 eV above the valence-band top and 0.50 eV below the conduction-band bottom. It takes more than one electron at once (negative U), and there the charge −4 lies 0.23 eV higher.", "At a charge of −5, its 3 nearest S (at first 2.43 Å away) move by up to 0.2 Å outwards and 0.6 Å inwards, and 8 atoms have between them formed 1 S–S bond of 2.14 Å and 3 S–Sb bonds of 2.71 to 2.92 Å. At a charge of −3, its 3 nearest S (at first 2.43 Å away) move by up to 0.4 Å outwards and 0.5 Å inwards, and 6 atoms have between them formed 1 S–S bond of 2.12 Å and 2 S–Sb bonds of 2.78 to 2.85 Å. At a charge of −1, one S atom nearby moves 1.0 Å, and then has 1 S at 2.10 Å and 1 Cu at 2.32 Å, while one other S atom moves 0.6 Å towards the site. At a charge of +1, one S atom nearby moves 2.3 Å, into the empty site, and then has 2 S at 2.10 Å.", "Formation energy, not settled: 1.37 eV with the Fermi level in mid-gap (0.17 eV at the valence-band top and −2.28 eV at the conduction-band bottom), under the conditions of growth that favour the defect most, with a chemical potential, counted from the element at 0 K, of −1.18 eV for Sb, in equilibrium with solid BaS from the Materials Project, solid CsCu₃S₃ from Alexandria, solid Cs₃SbS₄ from the Materials Project and solid BaS₃ from the Materials Project. Under the conditions that favour it least, it costs 0.77 eV more. Where the energy is below zero, the defect would form until it had moved the Fermi level.", "At a charge of 0 the defect can capture an electron from the conduction-band bottom, which frees 1.35 eV. Its luminescence isn't settled, since its levels aren't, so these numbers are only for information. The atoms then rearrange, by 15.2 amu^½ Å in mass-weighted distance, and give 0.67 eV to phonons, so the emission peaks at 0.68 eV. An atom moves by 1.5 Å or more, so that distance is too long if a like site lies nearer. By the forces that set off that motion, the phonons' mean energy is 20 meV, and so the Huang–Rhys factor is 33. That makes the band 0.28 eV wide at half its height in the cold, and 0.45 eV at 300 K. The two states' parabolas cross 0.17 eV up, which is the classical barrier to capture without light. Any error in HSE06's gap passes into these energies. This capture is at the level (0/−1), 1.06 eV above the valence-band top and 1.35 eV below the conduction-band bottom. That isn't among the levels above, since the state at a charge of 0 misses being stable by 0.22 eV where it comes nearest. In that state, with one unpaired electron and 68% of the atoms' spin on two S, one S atom nearby moves 2.4 Å, into the empty site, and then has 2 S at 2.09 Å.", "At a charge of −2 and −3 at least one starting structure didn't settle, or rearranged the whole cell, and is left out. At the higher charges, the vacancy's holes can bond the anions around it in many ways. So further starting structures brought those anions together, or moved one towards the empty site. The most promising new structures, if any, were also relaxed in r²SCAN+rVV10, and count where it finds them clearly lower. A still lower one isn't ruled out. At a charge of −5 the correction for the cell's size is 3.4 eV. It takes the charge as a point, and hasn't been tested here at so high a charge, so what rests on that state is less sure than usual.", "These further numbers aren't settled. Another state at a charge of −3 isn't counted, since the whole cell rearranged. If it is counted, then by r²SCAN+rVV10's own states, at +1, 0, −1, −2, −3, −4 and −5, (−1/−3) lies 0.85 eV below the conduction-band bottom, and (−3/−5) lies 0.45 eV below the conduction-band bottom."], "on_the_method": {"known_error": "This sort of defect wasn't checked systematically, but donors' levels deeper than 0.1 eV were 0.4 eV from measured ones on average, and anion vacancies' 0.6 eV; formation energies were 0.5 eV off for Schottky and Frenkel pairs, nearly all in halides, and a like calculation of neutral oxygen vacancies was 0.8 eV off."}}, "run_times": {"this_property": ["Our DFT code, r²SCAN single point (19 atoms, 3×3×3 k-mesh): 12 s on 4 vCPUs (AMD EPYC).", "Our DFT code, r²SCAN single point (19 atoms, 100 k-points): 11 s on 16 vCPUs (AMD EPYC).", "Our DFT code, r²SCAN single point with band energies, 3 runs (19 atoms, 3×3×3 k-mesh): from 11 s (bands at 17 k-points) to 16 s (bands at 68 k-points) on 16 vCPUs (AMD EPYC), summing to 41 s.", "Our DFT code, HSE06 single point with band energies (19 atoms, 3×3×3 k-mesh, bands at 3 k-points): 3.1 min on 16 vCPUs (AMD EPYC).", "Our DFT code, r²SCAN single point with band energies (19 atoms, 36 k-points, bands at 4 k-points): 32 s on 4 vCPUs (Intel Xeon).", "Our DFT code, r²SCAN DFPT Γ-point phonons, permittivity and Born charges with their ground state (19 atoms, 36 k-points, further k-points of its own for the field's response): 64 s on 16 vCPUs (AMD EPYC).", "pydefect, finite-size charge corrections, 56 runs: 2 to 4 s each on 4 vCPUs, summing to 2.4 min.", "Its runs, timed or not, include those on the perfect crystal, and any on an element, but not those behind its hull of competing phases."]}}